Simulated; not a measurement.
{"formula": "TmRh3B", "space_group": "Pm-3m", "property": "relaxed structure and formation energy", "method": {"name": "r²SCAN", "program": "our DFT code", "known_error": "On compounds of trivalent lanthanides with 4f in the core in our tests, it missed measured volumes by 1.5% and five formation enthalpies by 0.1 eV per atom on average. Its competing phases and elements may have used one too. Put on one zero, their energies agreed within 0.13 meV per atom in nine of ten, but about one magnetic run in fifty ended in another state."}, "notes": ["A learned potential took the relaxation's first steps, and DFT finished it. No distortion of lower symmetry was looked for, except any that an order of spins or orbitals brings, so the crystal may be unstable against one.", "The hull is built from a list of measured and predicted phases of these elements, in the same method. Most of those were relaxed by a learned potential and then loosely by DFT, which in a few left the potential's cell as it was.", "The states at the Fermi level are averaged over about 0.1 eV.", "The formation energy is relative to hcp Tm (taken without spin, though weak 5d moments would lower it by about 25 meV per atom), fcc Rh and α-rhombohedral B.", "Our list of phases has no other structure of this formula, so none was compared.", "Tm is calculated as trivalent, with its 4f electrons held in the core, so their moment and levels are left out. Its PAW file is pslibrary's, regenerated with an added f projector that was set by agreement with VASP.", "Holding 4f in the core leaves false steps in formation energy from one lanthanide to the next. The energy above the hull mostly cancels these steps. A frozen 4f shell overstates the lanthanides' contraction. In our r²SCAN tests against measured cells, insulators' volumes were typically 2% too large with Pr or Nd and 1 to 2% too small with Dy to Tm, against 0.5% too large with Y, La or Lu."], "caution": "Some of these results are doubtful; see the notes after them.", "structure": {"cell": {"a": 4.145}, "sites": [["Tm", "1a", 0, 0, 0], ["Rh", "3c", 0, 0.5, 0.5], ["B", "1b", 0.5, 0.5, 0.5]], "relaxed_in": "r²SCAN", "before_relaxation": {"source": "a measured one from the Crystallography Open Database", "space_group": "Pm-3m", "cell": {"a": 4.145}, "sites": [["Tm", "1a", 0, 0, 0], ["Rh", "3c", 0, 0.5, 0.5], ["B", "1b", 0.5, 0.5, 0.5]]}}, "values": {"formation_energy_eV_per_atom": -0.893, "energy_above_hull_meV_per_atom": 0, "band_gap_eV": 0.0, "states_at_fermi_level_per_eV_per_atom": 0.62, "unenhanced_sommerfeld_coefficient_mJ_per_K2_per_mol_of_atoms": 1.46, "density_g_per_cm3": 11.39, "volume_Å3_per_atom": 14.24, "magnetic_order_without_4f_moments": "ferromagnetic", "kind_of_order_is_decided_in_this_method": false, "net_moment_without_4f_moments_μB_per_formula_unit": 0.46, "dimensions_of_bonding": 3, "is_polar": false, "nearest_neighbours_Å": {"Rh–B": 2.07, "Tm–Rh": 2.93}, "neighbours": {"Tm": "12 Rh at 2.93 Å [cuboctahedron]", "Rh": "2 B at 2.07 Å (180° apart), 4 Tm at 2.93 Å and 8 Rh at 2.93 Å", "B": "6 Rh at 2.07 Å [BRh₆ octahedron]"}, "lowest_mixture_of_other_formulas": [{"formula": "Tm5Rh15B4", "space_group": "P4/mmm", "share_of_atoms": 0.8, "formation_energy_eV_per_atom": -0.852, "structure_is_by_analogy": true}, {"formula": "TmRh3B2", "space_group": "P6/mmm", "share_of_atoms": 0.2, "formation_energy_eV_per_atom": -0.793, "structure_is_from": "the Materials Project"}], "energy_above_that_mixture_meV_per_atom": -52}, "measured": ["Measured at an unlisted temperature: a = 4.145 Å (Journal of Magnetism and Magnetic Materials 47, 561, 1985; COD 1511317). The relaxed volume is the same.", "Measured: volume 14.24 Å³/atom (diffraction)."], "notes_on_the_results": {"notes": ["The relaxed crystal is itself among the listed phases, one from the Materials Project, and the Materials Project or the COD lists a sample in its space group.", "The magnetic order is undecided, since the lowest states are too close to rank with confidence. DFT often gives a metal weak moments, outside its 4f shells, that the real one lacks, so this one's may not be real."]}, "run_times": {"relaxation_and_ground_state": ["Our DFT code, r²SCAN single point, 12 runs: from 5 s (5 atoms, 500 k-points, light settings) to 33 s (10 atoms, 216 k-points, spin-polarised, light settings) on 4 vCPUs (AMD EPYC), summing to 1.9 min.", "Our DFT code, r²SCAN relaxation (5 atoms, 9×9×9 k-mesh, 5 steps): 7 s on 4 vCPUs (AMD EPYC).", "Our DFT code, r²SCAN single point with band energies (5 atoms, 1,372 k-points, bands at 118 k-points, spin-polarised): 15 s on 4 vCPUs (AMD EPYC).", "Together these used 9.2 vCPU-minutes."]}}